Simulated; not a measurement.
{"formula": "Cu2CdSnS4", "space_group": "Pmn2_1", "property": "point defect", "of": {"defect": "Cd on Cu's site"}, "method": {"name": "HSE06 supercell at one k-point, with the atoms held where r²SCAN left them after a search in PBEsol, and corrected for its size", "program": "VASP 6.6.1, with our DFT code for the band gap and the permittivities, and pydefect 0.10.1 for the correction"}, "notes": ["Only the nearest neighbours are listed, so longer bonds may be left out.", "A shallow level's depth isn't the hybrid's own, since the model takes its mass and permittivity from the study in r²SCAN.", "The remaining notes are on the crystal's structure and ground state.", "r²SCAN puts Cu's and Ag's filled d levels too high, so such a compound's gap is typically 0.6 to 1.1 eV too narrow, and can close."], "caution": "Some of these results are doubtful; see the notes after them.", "values": {"host_band_gap_eV": 1.13, "stable_charges": [1, 0], "transition_levels": [{"charges": "+1/0", "above_valence_band_eV": 1.12, "below_conduction_band_eV": 0.01, "kind": "shallow donor"}]}, "structure": {"cell": {"a": 7.853, "b": 6.719, "c": 6.43}, "sites": [["Cu", "4b", 0.2504, 0.1677, 0], ["Cd", "2a", 0, 0.3335, 0.5015], ["Sn", "2a", 0, 0.6737, 0.9994], ["S", "2a", 0, 0.3235, 0.8981], ["S", "2a", 0, 0.6951, 0.3787], ["S", "4b", 0.257, 0.1477, 0.3573]], "relaxed_in": "r²SCAN", "starting_structure": "a guess, made by putting other elements into a known structure and scaling its cell"}, "ground_state": {"method": "r²SCAN", "program": "our DFT code", "energy_above_hull_meV_per_atom": 9, "magnetic_order": "none"}, "notes_on_the_results": {"notes": ["Charges from +1 to −1 were calculated, in a supercell of 64 atoms whose images lie 12.2 Å apart. There, at one mean-value k-point, away from Γ, VASP relaxed eleven defect structures with PBEsol, and then, with r²SCAN, the best at each charge that the defect held. A relaxation stops, often at its first step in the second functional, once it is predicted to gain under 4 meV more in the first or 8 meV in the second, and that gain is counted. One that runs out of steps may have up to 50 meV left. The size correction (after Kumagai and Oba) uses a static permittivity of 10.8 to 11.8 by axis, from our DFT code's perturbation theory with r²SCAN. That functional gives this crystal a direct gap of only 0.33 eV, so the permittivity is a rough one, from a coarse k-mesh that avoids the points of high symmetry.", "VASP then ran HSE06 on three of the defect's structures and on the perfect cell, with the atoms held. Those are the states that were stable in r²SCAN or might become so, and the hybrid hasn't tested any other charge. The valence-band top is the perfect cell's highest level, moved by r²SCAN's step from its k-point to the true top, and the gap of 1.1 eV is HSE06's by our DFT code. These values leave out spin–orbit coupling, which narrows the ground state's gap by 0.02 eV.", "As the Fermi level rises through the gap, the defect's charge goes from +1 to 0. (+1/0) is shallow: no deeper state of its electron was found, and a hydrogen-like model with a calculated band mass of 0.13 free-electron masses binds it by roughly 0.014 eV. No negative state was found to be stable in the gap (though the crossing (+1/−1) lies only 0.20 eV inside the conduction band).", "Counting from the valence-band top, the study from r²SCAN's energies, in the same gap, has (+1/0) shallow, about 0.014 eV from the conduction-band bottom by a hydrogen-like model.", "At a charge of +1, it has 4 S at 2.52 Å, where Cu had 4 S at 2.31 Å.", "Another form of this crystal is 3 meV per atom lower, so this one may be unstable to a distortion that this supercell can't hold."], "on_the_method": {"known_error": "This sort of defect wasn't checked systematically, but donors' levels deeper than 0.1 eV were 0.3 eV from measured ones on average, and anion vacancies' 0.5 eV."}}, "run_times": {"this_property": ["Our DFT code, r²SCAN single point (16 atoms, 36 k-points): 21 s on 4 vCPUs (Intel Xeon).", "Our DFT code, HSE06 single point with band energies (16 atoms, 54 k-points, bands at 1 k-point): 5.2 min on 16 vCPUs (Intel Xeon).", "Our DFT code, r²SCAN single point with band energies (16 atoms, 64 k-points, bands at 4 k-points): 25 s on 4 vCPUs (Intel Xeon).", "Our DFT code, r²SCAN DFPT permittivity and Born charges with their ground state (16 atoms, 36 k-points): 6.5 min on 16 vCPUs (Intel Xeon).", "Our DFT code, r²SCAN DFPT Γ-point phonons with their ground state (16 atoms, 36 k-points): 57 min on 16 vCPUs (Intel Xeon).", "pydefect, finite-size charge corrections, 16 runs: 2 s each on 4 vCPUs, summing to 32 s.", "Its runs, timed or not, include those on the perfect crystal, and the semilocal search for the defect's structures."]}}